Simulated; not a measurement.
{"material": "amorphous SiO₂/largely crystalline HfO₂ with an oxide layer of 50% Sm and 50% Ti", "family": "dipole layers between amorphous silica and largely crystalline hafnia", "design": {"dopant": "Ti", "codopant": "Sm", "share": 50}, "added_cations_1e14_per_cm2": {"Sm": 3.63, "Ti": 3.63}, "method": "Learned potentials made this structure. NEP89 quenched the two films, and PET-MAD relaxed them, and then, with every mass set to 25 u, melted the middle of the stack at 5000 K, held it at 3200 K for 4.5 ps, cooled it to 1400 K in 9 ps and then to 100 K, and relaxed it. r²SCAN in our DFT code at 500 eV (PAW, Γ point, dipole correction) then relaxed it for up to 12 steps, towards 0.12 eV/Å. Atoms tagged 0 stayed where the potentials put them, and those tagged 2 moved as one body. The undoped stacks' and crystalline oxides' values were calculated beforehand in our DFT code, with the same PAW files. A threshold shift is the vacuum step of a blank, which is the same stack with a layer of HfO₂, less this stack's. The learned potential is poor for open 4f shells, so it melted Y in place of Sm, and only the DFT relaxation tells the two apart. There Sm is trivalent, with its 4f electrons held in the core, so their levels are left out of the gap.", "check_against_measurements": "This method missed its check: for six elements, differences between mean shifts were 0.32 V off, where 0.25 was allowed and predicting no change gives 0.44. That supports a large change's direction, and not its size. The other quantities are unchecked. No measured shift was compared for Sm. Measured with Ti alone, in other stacks: about +0.25 V for 1 nm of its oxide (Maeng et al., Applied Physics Letters 96, 082905, 2010).", "limits": "There is no silicon channel, gate metal or fixed charge, and the layer was put at the interface by hand. The potentials have no explicit long-range electrostatics. PET-MAD's energies favour large dipoles more than r²SCAN's do, so it probably exaggerates differences between layers. The slab's free faces can set its gap. The melt's height is fixed by an assumed volume for each oxide, which the added thickness mostly repeats.", "note": "This is one small glass. Its step scatters from glass to glass by 0.6 to 1.2 V, depending on the layer, so only the mean of many is a prediction. A state's shares are as our DFT code divides it among the atoms, and another division would give other shares.", "caution": "Some of these results are doubtful; see the notes after them.", "zero_of_the_shifts": "The blank only adds HfO₂ to HfO₂, which should shift nothing, yet its vacuum step lies 0.26 ± 0.05 V from that of the stack with no layer, for an unknown cause. So the zero of these shifts is unsure by about that much, and those from the blank were mostly more negative than the measured ones. This layer's mean shift is negative from the blank and positive from the stack with no layer, so the calculation doesn't show which way it moves a threshold.", "threshold_shift_of_all_cells_V": {"mean": -0.202, "standard_error": 0.065, "cells": 126, "mean_from_the_stack_with_no_layer": 0.062}, "r2SCAN": {"vacuum_step_hafnia_less_silica_eV": -2.443, "slab_gap_eV": 2.121, "highest_filled_state_shares": {"O": 0.94, "Si": 0.04, "Hf": 0.0, "Ti": 0.0, "Sm": 0.02}, "lowest_empty_state_shares": {"O": 0.21, "Si": 0.0, "Hf": 0.03, "Ti": 0.76, "Sm": 0.0}, "threshold_shift_V": 0.858, "largest_force_left_eV_per_angstrom": 0.237, "dopants": {"Sm": {"effective_coordination_number": 5.44, "oxygen_bond_angstrom": 2.323, "share_of_its_oxygens_on_Si": 0.69, "share_of_its_oxygens_on_Hf": 0.19}, "Ti": {"effective_coordination_number": 4.03, "oxygen_bond_angstrom": 1.838, "share_of_its_oxygens_on_Si": 0.27, "share_of_its_oxygens_on_Hf": 0.47}}, "Si_O_Si_bridges": 41, "oxygens_on_one_Si": 14, "O_O_bonds": 0}, "structure_from_the_learned_potentials": {"cell_angstrom": [10.5, 10.5, 29.0], "elements": "O O Si O O O O Si O O O Si O O O Si O Si Si O O O O O O O Si O Si Si O O O Si O O Si O Si O Si O O O O Si O O Si O Si O O O O Si O O Si O O Si Si O O Si Si O Si Si O O O Hf O Hf O Hf Hf Hf Hf Hf O O O O O Hf O O O O O O O Hf O Hf O Hf O Hf O O Hf O Hf O Hf O O O Hf O O O O Hf O O O O O Hf O Hf Hf O O O Hf O Hf O O O O Hf O Hf O O O O Ti O O O O O O O Ti Sm O Ti Sm O O O Ti Sm O O O Sm", "tags": "0111011001111001111101001101100101010000011001100000110001111011000011011112221212222212111212112221222111221211112221221212112112111111222221211111111111111111111111", "positions_angstrom": [[8.967, 6.445, 8.159], [10.105, 9.724, 12.491], [1.218, 3.151, 11.794], [5.092, 6.744, 9.741], [9.405, 0.626, 8.045], [8.667, 1.488, 14.959], [9.129, 4.829, 10.248], [9.169, 3.607, 6.29], [5.308, 5.463, 5.331], [3.23, 0.645, 15.549], [4.599, 0.046, 17.964], [6.23, 8.513, 16.003], [3.78, 7.82, 11.778], [7.286, 8.563, 7.923], [1.901, 3.538, 7.572], [0.741, 0.079, 11.721], [8.527, 0.008, 10.387], [2.011, 4.32, 8.968], [9.713, 10.242, 9.333], [2.954, 9.377, 9.673], [4.008, 9.13, 7.412], [3.591, 4.726, 9.105], [6.119, 5.39, 7.764], [0.86, 5.498, 8.832], [4.617, 10.381, 11.383], [7.322, 0.296, 12.572], [3.455, 10.267, 8.407], [8.71, 2.465, 11.443], [3.391, 9.323, 11.217], [6.698, 5.622, 6.212], [3.082, 10.198, 5.25], [0.58, 0.112, 10.114], [2.336, 0.606, 7.583], [7.48, 2.237, 15.777], [7.866, 4.524, 5.865], [0.936, 1.601, 12.18], [9.377, 0.523, 6.418], [7.292, 7.122, 5.856], [1.704, 3.716, 5.969], [3.676, 7.601, 5.116], [1.979, 0.696, 5.989], [2.103, 9.719, 12.133], [6.931, 9.705, 16.859], [3.804, 6.419, 7.296], [4.608, 0.813, 8.93], [4.04, 3.659, 12.199], [6.528, 1.621, 10.413], [8.884, 2.026, 5.966], [8.414, 7.812, 8.833], [9.402, 3.874, 7.875], [4.685, 5.792, 8.487], [0.396, 0.261, 5.841], [1.572, 3.367, 10.208], [4.29, 5.165, 11.651], [2.661, 4.949, 5.407], [9.754, 5.168, 8.78], [0.123, 4.007, 5.608], [0.021, 4.099, 12.277], [7.79, 1.144, 11.318], [6.048, 6.933, 12.426], [7.913, 7.739, 10.352], [7.172, 8.71, 6.289], [8.987, 4.062, 11.689], [4.248, 2.503, 11.089], [8.358, 9.813, 5.92], [4.127, 9.036, 5.795], [3.829, 6.07, 5.713], [2.122, 2.226, 5.413], [4.923, 6.612, 11.345], [4.999, 1.214, 10.465], [5.762, 9.239, 5.623], [9.783, 8.725, 8.824], [7.357, 3.825, 16.04], [3.897, 3.428, 18.641], [8.847, 7.453, 13.832], [3.905, 9.471, 22.349], [0.403, 5.59, 23.829], [2.152, 1.635, 23.452], [3.908, 8.531, 18.416], [7.4, 4.227, 22.359], [5.768, 6.152, 19.833], [2.153, 6.887, 23.457], [9.143, 5.638, 21.877], [7.405, 8.035, 23.884], [9.14, 0.387, 21.866], [0.402, 8.033, 23.88], [3.804, 9.758, 20.166], [0.402, 4.224, 22.354], [5.632, 4.797, 18.347], [2.328, 2.115, 18.342], [9.394, 9.965, 18.123], [5.655, 8.357, 22.068], [5.77, 7.918, 18.707], [2.152, 5.636, 21.874], [0.482, 9.77, 20.233], [0.469, 8.451, 18.698], [7.4, 2.782, 23.881], [7.402, 9.473, 22.349], [9.149, 3.111, 22.065], [9.256, 5.8, 19.746], [9.152, 8.357, 22.065], [0.401, 9.472, 22.35], [7.397, 0.34, 23.823], [0.464, 4.476, 20.208], [7.728, 8.397, 18.255], [0.222, 1.758, 19.692], [9.148, 1.637, 23.451], [5.651, 3.111, 22.068], [2.216, 0.679, 19.745], [5.654, 5.639, 21.875], [3.963, 1.855, 20.138], [0.234, 10.006, 15.598], [7.29, 3.508, 18.374], [3.962, 3.184, 16.483], [3.904, 0.337, 23.822], [2.154, 3.108, 22.062], [0.403, 2.78, 23.874], [9.006, 0.647, 19.81], [5.65, 0.388, 21.864], [3.903, 8.032, 23.879], [7.372, 9.807, 20.016], [2.153, 8.358, 22.065], [2.228, 8.485, 14.987], [5.654, 6.886, 23.462], [1.974, 9.876, 17.964], [0.6, 3.306, 18.426], [5.65, 1.633, 23.452], [9.459, 7.26, 18.125], [3.841, 4.572, 20.278], [0.394, 0.34, 23.822], [5.583, 0.73, 19.675], [6.043, 1.537, 15.473], [2.196, 5.952, 19.793], [7.44, 1.896, 19.805], [0.446, 7.033, 20.144], [9.231, 4.303, 18.276], [7.399, 5.59, 23.839], [9.151, 6.888, 23.461], [3.899, 2.78, 23.881], [3.903, 4.224, 22.356], [2.15, 0.385, 21.869], [2.171, 4.635, 18.231], [3.902, 5.59, 23.831], [3.898, 7.053, 19.946], [9.566, 0.829, 16.417], [8.06, 1.774, 17.313], [5.366, 5.759, 15.106], [4.836, 3.486, 13.588], [8.004, 4.673, 12.775], [6.154, 8.517, 14.402], [2.14, 7.408, 18.217], [7.444, 4.548, 20.185], [2.05, 9.923, 16.031], [7.441, 5.828, 14.463], [2.496, 3.584, 12.651], [4.151, 4.443, 15.017], [4.145, 7.423, 14.298], [7.645, 7.024, 19.892], [4.59, 8.326, 16.404], [2.907, 5.584, 14.592], [4.621, 1.395, 16.527], [0.181, 8.386, 13.992], [7.215, 7.284, 16.529], [5.57, 2.239, 18.178], [0.17, 2.107, 16.804], [7.64, 8.663, 12.299]]}, "structure_after_r2SCAN": {"cell_angstrom": [10.5, 10.5, 29.0], "elements": "O O Si O O O O Si O O O Si O O O Si O Si Si O O O O O O O Si O Si Si O O O Si O O Si O Si O Si O O O O Si O O Si O Si O O O O Si O O Si O O Si Si O O Si Si O Si Si O O O Hf O Hf O Hf Hf Hf Hf Hf O O O O O Hf O O O O O O O Hf O Hf O Hf O Hf O O Hf O Hf O Hf O O O Hf O O O O Hf O O O O O Hf O Hf Hf O O O Hf O Hf O O O O Hf O Hf O O O O Ti O O O O O O O Ti Sm O Ti Sm O O O Ti Sm O O O Sm", "tags": "0111011001111001111101001101100101010000011001100000110001111011000011011112221212222212111212112221222111221211112221221212112112111111222221211111111111111111111111", "positions_angstrom": [[8.967, 6.445, 8.159], [10.305, 9.95, 12.654], [1.414, 3.258, 11.772], [5.097, 6.842, 9.66], [9.405, 0.626, 8.045], [9.781, 1.798, 15.022], [9.188, 4.78, 10.254], [9.169, 3.607, 6.29], [5.308, 5.463, 5.331], [4.365, 0.867, 15.543], [5.835, 0.312, 17.949], [7.362, 8.476, 16.082], [3.754, 7.805, 11.72], [7.286, 8.563, 7.923], [1.901, 3.538, 7.572], [0.861, 0.234, 11.736], [8.595, -0.02, 10.461], [2.018, 4.337, 8.95], [9.745, 10.269, 9.344], [2.929, 9.388, 9.666], [4.008, 9.13, 7.412], [3.587, 4.767, 9.154], [6.119, 5.39, 7.764], [0.86, 5.498, 8.832], [4.627, 10.412, 11.371], [7.43, 0.243, 12.659], [3.455, 10.267, 8.407], [8.749, 2.444, 11.536], [3.452, 9.318, 11.179], [6.698, 5.622, 6.212], [3.082, 10.198, 5.25], [0.589, 0.227, 10.147], [2.336, 0.606, 7.583], [8.571, 2.416, 15.894], [7.866, 4.524, 5.865], [1.327, 1.694, 12.208], [9.377, 0.523, 6.418], [7.292, 7.122, 5.856], [1.704, 3.716, 5.969], [3.676, 7.601, 5.116], [1.979, 0.696, 5.989], [2.177, 9.748, 12.108], [8.168, 9.756, 16.68], [3.804, 6.419, 7.296], [4.608, 0.813, 8.93], [4.247, 3.763, 12.133], [6.579, 1.56, 10.468], [8.884, 2.026, 5.966], [8.414, 7.812, 8.833], [9.402, 3.874, 7.875], [4.685, 5.792, 8.487], [0.396, 0.261, 5.841], [1.599, 3.356, 10.164], [4.753, 5.232, 11.652], [2.661, 4.949, 5.407], [9.754, 5.168, 8.78], [0.123, 4.007, 5.608], [0.13, 4.056, 12.287], [7.828, 1.116, 11.398], [6.132, 7.385, 12.276], [7.963, 7.654, 10.341], [7.172, 8.71, 6.289], [9.094, 4.043, 11.704], [4.31, 2.562, 11.035], [8.358, 9.813, 5.92], [4.127, 9.036, 5.795], [3.829, 6.07, 5.713], [2.122, 2.226, 5.413], [5.047, 6.779, 11.27], [5.03, 1.231, 10.452], [5.762, 9.239, 5.623], [9.794, 8.741, 8.87], [8.499, 3.998, 16.228], [5.077, 3.729, 18.665], [9.831, 7.376, 13.734], [5.094, 9.838, 22.352], [1.592, 5.957, 23.832], [3.341, 2.002, 23.455], [5.065, 8.838, 18.421], [8.589, 4.594, 22.362], [6.948, 6.499, 19.837], [3.342, 7.254, 23.46], [10.332, 6.004, 21.88], [8.594, 8.402, 23.886], [10.33, 0.754, 21.868], [1.592, 8.4, 23.882], [4.97, 10.103, 20.166], [1.591, 4.591, 22.357], [6.792, 5.094, 18.394], [3.486, 2.412, 18.382], [10.558, 10.263, 18.151], [6.844, 8.724, 22.071], [6.944, 8.341, 18.826], [3.34, 6.003, 21.876], [1.676, 10.107, 20.237], [1.642, 8.757, 18.724], [8.589, 3.149, 23.884], [8.591, 9.84, 22.352], [10.338, 3.478, 22.068], [10.431, 6.118, 19.738], [10.341, 8.724, 22.068], [1.59, 9.839, 22.353], [8.586, 0.707, 23.826], [1.649, 4.813, 20.208], [8.905, 8.715, 18.287], [1.382, 2.1, 19.732], [10.337, 2.003, 23.454], [6.84, 3.478, 22.07], [3.367, 0.99, 19.759], [6.843, 6.006, 21.878], [5.147, 2.177, 20.146], [1.241, 10.269, 15.593], [8.439, 3.801, 18.422], [5.04, 3.384, 16.539], [5.093, 0.704, 23.825], [3.343, 3.475, 22.065], [1.592, 3.147, 23.877], [10.168, 1.0, 19.806], [6.839, 0.755, 21.866], [5.092, 8.399, 23.882], [8.572, 10.146, 20.03], [3.342, 8.724, 22.068], [3.221, 8.769, 15.049], [6.843, 7.253, 23.464], [3.137, 10.176, 17.942], [1.777, 3.61, 18.434], [6.839, 2.0, 23.455], [10.637, 7.569, 18.123], [5.004, 4.903, 20.291], [1.583, 0.707, 23.824], [6.749, 1.049, 19.684], [7.145, 1.79, 15.481], [3.368, 6.264, 19.784], [8.601, 2.242, 19.874], [1.61, 7.36, 20.161], [10.398, 4.574, 18.302], [8.588, 5.957, 23.842], [10.34, 7.255, 23.464], [5.088, 3.147, 23.884], [5.092, 4.591, 22.359], [3.338, 0.752, 21.872], [3.347, 4.932, 18.235], [5.091, 5.957, 23.834], [5.069, 7.371, 19.938], [10.698, 1.084, 16.456], [9.152, 1.91, 17.409], [6.249, 5.659, 14.98], [5.045, 3.402, 13.493], [8.196, 4.769, 12.798], [7.325, 8.156, 14.509], [3.292, 7.706, 18.234], [8.625, 4.9, 20.2], [3.071, 10.233, 16.0], [8.474, 5.848, 14.691], [2.676, 3.934, 12.504], [4.901, 4.488, 14.97], [5.054, 7.505, 14.34], [8.839, 7.353, 19.913], [5.735, 8.458, 16.475], [3.685, 5.719, 14.748], [5.719, 1.622, 16.534], [1.034, 8.573, 13.917], [8.251, 7.292, 16.809], [6.736, 2.537, 18.193], [1.315, 2.346, 16.868], [8.196, 8.653, 12.308]]}, "notes_on_the_results": {"known_limit": "Where our DFT code holds a lanthanide's 4f shell in the core, it uses pslibrary's PAW files with an added f projector. That projector was set by agreement with VASP, so a repeat in VASP isn't wholly independent. "}, "run_times": ["melt and quench of 2 cells with the learned potential PET-MAD, 64 runs (166 atoms): 2,433 to 7,972 s each on 4 vCPUs (AMD EPYC, Intel Xeon).", "r²SCAN relaxation in our DFT code, 128 runs (166 atoms): 126 to 1,040 s each on 16 vCPUs (AMD EPYC, Intel Xeon).", "HSE06 single point in our DFT code, 4 runs (166 atoms): 474 to 921 s each on 16 vCPUs (AMD EPYC)."]}